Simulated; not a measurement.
{"formula": "Ce3V2N6", "space_group": "I4/mmm", "property": "relaxed structure and formation energy", "method": {"name": "r²SCAN", "program": "dft", "known_error": "On compounds other than oxides and halides in our tests, it missed measured formation enthalpies by 0.06 eV per atom and volumes by 1.6% on average. Its competing phases and elements may have used any of our builds. Put on one zero, their energies agreed within 0.13 meV per atom in nine of ten, but about one magnetic run in fifty ended in another state."}, "notes": ["A learned potential took the relaxation's first steps, and DFT finished it. No distortion of lower symmetry was looked for, except any that an order of spins or orbitals brings, so the crystal may be unstable against one.", "The hull is built from a list of measured and predicted phases of these elements, in the same method. Most of those were relaxed by a learned potential and then loosely by DFT, which in a few left the potential's cell as it was.", "In our tests the cohesive energies of 22 transition metals missed by 0.4 eV per atom on average, and a compound carries its elements' errors in proportion.", "The states at the Fermi level are averaged over about 0.1 eV.", "A label such as Ce1 counts that element's sites, in the structure's order.", "The formation energy is relative to fcc Ce, bcc V and N₂ molecules.", "Our list of phases has no other structure of this formula, so none was compared.", "r²SCAN leaves the 4f electron of trivalent Ce at the Fermi level, which can make an insulator a metal. A partly filled 4f shell has several states in r²SCAN, and a calculation can end in one that is up to 0.1 eV per atom above the lowest.", "r²SCAN can give a metal moments that are too large, or that the real one lacks, and can choose the wrong order.", "The moment on Ce is the spin alone, without the orbital moment, which opposes the spin and is usually larger."], "caution": "Some of these results are doubtful; see the notes after them.", "values": {"formation_energy_eV_per_atom": -1.584, "energy_above_hull_meV_per_atom": 0, "cohesive_energy_eV_per_atom": 6.13, "band_gap_eV": 0.0, "states_at_fermi_level_per_eV_per_atom": 0.4, "unenhanced_sommerfeld_coefficient_mJ_per_K2_per_mol_of_atoms": 0.95, "density_g_per_cm3": 7.11, "volume_Å3_per_atom": 12.87, "magnetic_order": "antiferromagnetic", "kind_of_order_is_decided_in_this_method": false, "net_moment_μB_per_formula_unit": 0.0, "dimensions_of_bonding": 3, "is_polar": false, "nearest_neighbours_Å": {"V–N": 1.84, "Ce–N": 2.4}, "neighbours": {"Ce1": "8 N at 2.50 Å, 8 V at 3.33 Å and 6 Ce (2 at 3.47 and 4 at 3.83 Å) [CeN₈ cube]", "Ce2": "9 N (1 at 2.40, 4 at 2.67 and 4 at 2.73 Å), 4 V at 3.11 Å and 9 Ce (1 at 3.47 and 8 at 3.83 Å)", "V": "5 N (1 at 1.84 and 4 at 1.94 Å) and 8 Ce (4 at 3.11 and 4 at 3.33 Å)", "N1": "1 V at 1.84 Å and 5 Ce (1 at 2.40 and 4 at 2.73 Å)", "N2": "2 V at 1.94 Å (160° apart) and 4 Ce (2 at 2.50 and 2 at 2.67 Å)"}, "shortest_distances_of_other_pairs_Å": {"V–V": 3.83}, "lowest_mixture_of_other_formulas": [{"formula": "Ce3VN5", "space_group": "I4/mcm", "share_of_atoms": 0.818, "formation_energy_eV_per_atom": -1.603, "structure_is_from": "Alexandria"}, {"formula": "VN", "space_group": "P-6m2", "share_of_atoms": 0.182, "formation_energy_eV_per_atom": -1.355, "structure_is_from": "the Materials Project"}], "energy_above_that_mixture_meV_per_atom": -25}, "structure": {"cell": {"a": 3.827, "c": 19.326}, "sites": [["Ce", "2a", 0, 0, 0], ["Ce", "4e", 0, 0, 0.1797], ["V", "4e", 0, 0, 0.3992], ["N", "4e", 0, 0, 0.3038], ["N", "8g", 0, 0.5, 0.0833]], "relaxed_in": "r²SCAN", "before_relaxation": {"source": "a calculated one from the Alexandria database", "space_group": "I4/mmm", "cell": {"a": 3.843, "c": 19.173}, "sites": [["Ce", "2a", 0, 0, 0], ["Ce", "4e", 0, 0, 0.1795], ["V", "4e", 0, 0, 0.3999], ["N", "4e", 0, 0, 0.3021], ["N", "8g", 0, 0.5, 0.0837]]}}, "notes_on_the_results": {"notes": ["Through its 8 N, Ce1 shares faces with 2 Ce, edges with 4 Ce and 8 V, and corners with 8 Ce. Through its 9 N, Ce2 shares faces with 5 Ce and 4 V, edges with 4 Ce, and corners with 8 Ce and 1 V. Through its 5 N, V shares faces with 4 Ce, edges with 4 Ce, and corners with 1 Ce and 4 V (V–N–V 160°).", "The relaxed crystal is itself among the listed phases, one built by analogy with a form of La₃V₂N₆.", "The magnetic order is undecided, since the lowest states are too close to rank with confidence."]}, "run_times": {"relaxation_and_ground_state": ["The learned potential PET-OMat, first guess at the structure, which DFT may not use (11 atoms): 11 s on 4 vCPUs (AMD EPYC).", "r²SCAN single point, 6 runs (11 atoms): from 13 s (324 k-points, light settings) to 26 s (392 k-points, spin-polarised, light settings) on 4 vCPUs (Intel Xeon), summing to 2.1 min.", "r²SCAN single point, 7 runs (spin-polarised): from 12 s (22 atoms, 162 k-points, light settings) to 44 s (22 atoms, 392 k-points) on 16 vCPUs, summing to 2.9 min.", "r²SCAN relaxation, 2 runs (spin-polarised): 18 s (11 atoms, 288 k-points, 6 steps) and 24 s (22 atoms, 392 k-points, 4 steps) on 16 vCPUs.", "r²SCAN single point (11 atoms, 324 k-points, spin-polarised, light settings): 2.5 min on 4 vCPUs (Intel Xeon).", "r²SCAN single point, 2 runs (22 atoms, 162 k-points, spin-polarised, light settings): 88 s to 1.9 min each on 16 vCPUs (Intel Xeon).", "r²SCAN single point with band energies (22 atoms, 392 k-points, bands at 111 k-points, spin-polarised): 57 s on 16 vCPUs (Intel Xeon).", "Together these used 2.4 vCPU-hours."]}}